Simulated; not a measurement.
{"formula": "Ba2Ag3AlGe4", "space_group": "P-4m2", "property": "optical response and colour of a metal", "method": {"name": "r²SCAN", "program": "dft", "known_error": "In our tests on 21 metals, its reflectance near 633 nm missed the measured one by 4 percentage points in the median, but by 19 to 28 in copper, TiN and AuAl₂, and in an earlier test by 38 in VN."}, "notes": ["The spectrum is that of independent particles, without local fields or spin–orbit coupling. The free electrons' damping isn't calculated, but taken as 0.1 eV. The transitions between bands are smeared by 0.1 eV, and their lifetimes, which would smooth peaks and dips, are left out.", "A reflectance is a flat surface's at normal incidence, and the colour is that of its mirror reflection in daylight. They and ε are means over polarisations. The film is free-standing and has that mean ε, and the sunlight is AM1.5G. The sphere is far smaller than the wavelength, and a value for a range is a mean over photon energy. The dip is the lowest clear local minimum from 390 to 750 nm, and its place is only rough.", "r²SCAN puts the filled d bands of Ag too high, so any transitions from them begin too low, in a true metal by some tenths of an eV.", "The lowest plasmon is taken as the first energy at which ε₁ rises through zero with an ε₂ under 2, or under 5 if that zero is sharp. The strongest peak of energy loss can lie far higher. Over 8 eV ε₁ often grazes zero, so the plasmon can be many eV wide, and another zero could have counted. Its energy hasn't been tested against measurement."], "values": {"unscreened_plasma_energy_of_free_electrons_eV": 4.1, "least_unscreened_plasma_energy_over_polarisations_eV": 2.22, "polarisation_of_plasmon_and_onset": "across c", "lowest_plasmon_eV": 12.08, "interband_onset_eV": null, "reflectance_percent": {"450 nm": 49, "550 nm": 43, "633 nm": 42, "650 nm": 42}, "permittivity_at_633_nm": {"ε1": 4.7, "ε2": 12}, "dip_in_reflectance": {"wavelength_nm": 640, "reflectance_percent": 42}, "interband_ε2": {"0.5 eV": 55, "0.75 eV": 26, "1 eV": 16, "1.25 eV": 10, "1.5 eV": 10, "2 eV": 12, "3 eV": 14, "5 eV": 6.3}, "colour_CIELAB": {"L*": 72, "a*": 1, "b*": -5, "C*": 5}, "sunlight_absorbed_by_an_opaque_piece_percent": 45, "daylight_through_a_10_nm_film_percent": 32, "width_of_hyperbolic_range_eV": 0.0, "absorption_of_a_small_sphere_in_water_um2_per_um3": {"400 to 700 nm": 16, "700 to 1350 nm": 8.7}, "mean_interband_ε2_from_800_to_2500_nm": 20}, "structure": {"cell": {"a": 4.492, "c": 11.349}, "sites": [["Ba", "2g", 0, 0.5, 0.252], ["Ag", "1a", 0, 0, 0], ["Ag", "2g", 0, 0.5, 0.6306], ["Al", "1b", 0.5, 0.5, 0], ["Ge", "1c", 0.5, 0.5, 0.5], ["Ge", "1d", 0, 0, 0.5], ["Ge", "2g", 0, 0.5, 0.8683]], "relaxed_in": "r²SCAN", "starting_structure": "a calculated one from the Alexandria database"}, "ground_state": {"method": "r²SCAN", "program": "dft", "energy_above_hull_meV_per_atom": 67, "magnetic_order": "none"}, "notes_on_the_results": {"notes": ["The free electrons' plasma energy is 4.10 eV (4.8 across c and 2.2 along c). The plasmon is given for light polarised across c, where the crystal conducts best. That polarisation's ε₁ first rises through zero at 1.90 eV, but with an ε₂ of 10 that is too damped to count as a plasmon. The lowest zero that is sharp, or has little loss, is the plasmon at 12.08 eV.", "Up to 8 eV, the mean ε₂ of the transitions between bands has a local peak of 16 at 2.6 eV. For light polarised across c, the ε₂ of the transitions between bands is already over 1 at 0.3 eV, the lowest energy that is looked at, so no onset is given. A clear window, in which it stays under 1 just above the plasmon, is looked for only where the plasmon lies under 5 eV.", "At 633 nm, depending on the polarisation, it reflects 41% across c and 44% along c, a contrast of 3 points.", "The absorption of a small sphere of it in water has no strong, clear peak between 0.5 and 5 eV, but rises to 85 μm² per μm³ by 5 eV. The sphere's plasmon needs ε₁ near −3.5 and a small ε₂.", "From 2.67 eV to 3.95 eV, ε₁ is negative for one polarisation and positive for another, and that is the widest of several such stretches. But to count as hyperbolic it has to be larger in size than ε₂ in both, and no such range is 0.05 eV wide. Within that stretch it comes nearest at 3.81 eV, where ε is −2.8 + 10i across c and 3.3 + 12i along c."]}, "run_times": {"this_property": ["r²SCAN single point with independent-particle optics (10 atoms, 256 k-points, 128-point k-mesh for the optics, 144 bands, k·p interpolation between the k-points): 2.0 min on 4 vCPUs (AMD EPYC)."]}}